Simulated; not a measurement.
{"material": "RhSn on GaP(001)", "family": "metallic compounds on III–V and II–VI semiconductors", "design": {"semiconductor": "GaP", "face": "(001)", "contact": "RhSn"}, "name": "RhSn on GaP(001)", "semiconductor": "GaP", "semiconductor_face": "(001)", "contact": "RhSn", "contact_structure": "relaxed from COD 1538742", "contact_space_group": "P2_13", "spin": "none, so any magnetic order is left out", "terminating_element": null, "segregated_element": null, "method": "Periodic cells of alternating semiconductor and contact, each with two interfaces and its own orientation of the contact, which takes the strain. The learned potential PET-MAD chose each cell's endings and arrangement. Our DFT code then relaxed all but the semiconductor's middle in r²SCAN (PAW, 480 eV). A barrier joins r²SCAN's Fermi level to the bulk's HSE06 band edges through the electrostatic potential in that middle, with spin–orbit coupling in the valence edge. It and the interface energy are means of the cell's two interfaces. The interface energy is against the bulk semiconductor and the strained contact, whose strain energy is the learned potential's, at the chemical potentials given, which are in the middle of any range that is left free, and against the pure element for any added atoms. That with no reservoir has each cell at the potentials that favour it least, of those that the two crystals allow. A relaxation has settled once its forces are under 0.12 eV/Å and the next step promises under 0.03 eV, or once they are under 0.35 eV/Å and two steps have gained under 0.03 eV.", "check_against_measurements": {"summary": "This method failed its comparison with measurements on such contacts. Against 47 published barriers of cleanly laid contacts on III–V crystals, nearly all pure metals and two on an antimony-covered face, it was 0.30 eV off (root mean square), and 0.19 eV too low on average. The difference between two contacts on one crystal was 0.22 eV off, which is worse than the 0.17 eV of predicting none, though the difference between two semiconductors under one metal did beat that. These compounds, the ordered alloys and interface energies are unchecked. So these values are this method's, and aren't known to be a real contact's.", "properties": {}}, "notes": ["every interface is clean and at 0 K; the search lets the outer 3 to 4 Å of each crystal mix, which for a reactive metal can take up most or all of the contact, as that may be only 11 Å thick", "the search is short and can miss the lowest arrangement, and the barriers have no image lowering or band bending", "the k-mesh is shifted to leave out the zone's centre, so states at a band's very edge aren't sampled; a negative barrier means that the Fermi level lies in the band, and its size is rough", "VASP supplied the band edges' small steps from the k-mesh to the true extrema, and the spin–orbit shift"], "caution": "Some of these results are doubtful; see the notes after them.", "electron_barrier_eV": 1.42, "hole_barrier_eV": 0.82, "hse06_band_gap_eV": 2.23, "interface_energy_J_per_m2": 0.9, "interface_energy_with_no_reservoir_J_per_m2": 1.31, "values_are": "means over the cells", "cells_without_a_result": 0, "barrier_standard_error_eV": 0.11, "barrier_standard_error_is": "from these cells' scatter", "chemical_potentials_against_the_elements_eV": {"Ga": -0.53, "P": -0.53, "Rh": -0.52, "Sn": -0.52}, "cells": [{"contact_face": "(210)", "contact_strains_percent": [5.7, -5.4], "area_angstrom2": 59.4, "formula": "Ga33P37Rh20Sn18", "electron_barrier_eV": 1.35, "hole_barrier_eV": 0.89, "interface_energy_J_per_m2": 0.82, "rough_electron_barriers_at_the_semiconductors_upper_and_lower_faces_from_the_field_in_its_middle_eV": [1.49, 1.2], "k_mesh": [6, 4, 1], "largest_force_eV_per_angstrom": 0.05, "relaxation_settled": true, "thickest_mixed_layer_angstrom": 0.9, "contact_atoms": 38, "contact_atoms_over_3.6_angstrom_from_the_semiconductors": 20, "structure_from_the_learned_potential": {"lattice_angstrom": [[3.854, 3.854, 0.0], [-7.707, 7.707, 0.0], [-0.184, -3.448, 35.024]], "species": ["Rh", "Rh", "Sn", "Sn", "Sn", "Sn", "Rh", "P", "Rh", "Rh", "Sn", "Rh", "P", "P", "P", "P", "Ga", "Ga", "Ga", "Ga", "P", "P", "P", "P", "Ga", "Ga", "Ga", "Ga", "P", "P", "P", "P", "Ga", "Ga", "Ga", "Ga", "P", "P", "P", "P", "Ga", "Ga", "Ga", "Ga", "P", "P", "P", "P", "Ga", "Ga", "Ga", "Ga", "P", "P", "P", "P", "Ga", "Ga", "Ga", "Ga", "P", "P", "P", "P", "Ga", "Ga", "Ga", "Ga", "P", "P", "P", "P", "Ga", "Ga", "Ga", "Ga", "P", "P", "P", "P", "Ga", "Sn", "Rh", "Rh", "Rh", "Rh", "Sn", "Sn", "Sn", "Sn", "Rh", "Rh", "Rh", "Rh", "Sn", "Sn", "Sn", "Sn", "Rh", "Rh", "Rh", "Rh", "Sn", "Sn", "Sn", "Sn", "Rh", "Rh"], "cartesian_positions_angstrom": [[-3.38, 10.372, -14.32], [-2.701, 7.281, -14.066], [1.114, 5.918, -13.858], [1.799, 2.828, -13.494], [-4.924, 5.725, -13.316], [-1.91, 4.867, -12.874], [-0.445, 1.182, -12.722], [-6.727, 7.262, -12.03], [-0.322, 7.522, -11.823], [0.312, 4.351, -11.781], [-3.015, 7.541, -11.484], [-5.962, 9.255, -11.121], [-0.323, 2.408, -10.755], [-3.741, 9.74, -10.502], [-3.852, 5.427, -10.259], [-0.043, 5.898, -10.187], [-1.913, 2.046, -8.962], [-5.766, 5.795, -8.886], [-1.942, 5.666, -8.823], [1.823, 1.952, -8.773], [1.952, 3.924, -7.56], [-1.98, 7.689, -7.54], [-5.78, 7.702, -7.488], [-1.899, 3.816, -7.42], [3.845, 3.852, -6.125], [0.038, 3.864, -6.118], [-3.885, 3.847, -6.141], [-3.846, 7.71, -6.116], [0.0, 1.927, -4.769], [0.0, 5.781, -4.769], [-3.854, 5.781, -4.769], [-3.854, 9.634, -4.769], [-1.927, 9.634, -3.406], [1.927, 1.927, -3.406], [-1.927, 1.927, -3.406], [-1.927, 5.781, -3.406], [-5.781, 7.708, -2.044], [1.927, 3.854, -2.044], [-1.927, 3.854, -2.044], [-1.927, 7.708, -2.044], [-3.854, 3.854, -0.681], [-3.854, 7.708, -0.681], [3.854, 3.854, -0.681], [0.0, 3.854, -0.681], [-3.854, 5.781, 0.681], [-3.854, 9.634, 0.681], [0.0, 1.927, 0.681], [0.0, 5.781, 0.681], [-1.927, 1.927, 2.044], [-1.927, 5.781, 2.044], [-5.781, 5.781, 2.044], [-5.781, 9.634, 2.044], [-1.927, 3.854, 3.406], [-1.927, 7.708, 3.406], [-5.781, 7.708, 3.406], [1.927, 3.854, 3.406], [3.854, 3.854, 4.769], [0.0, 3.854, 4.769], [0.0, 7.708, 4.769], [-3.854, 7.708, 4.769], [0.018, 1.906, 6.138], [-0.011, 5.788, 6.102], [-3.869, 5.802, 6.14], [-3.847, 9.622, 6.148], [1.912, 5.75, 7.45], [-1.919, 5.862, 7.476], [-5.763, 9.576, 7.53], [-1.934, 9.634, 7.536], [-1.953, 3.884, 8.7], [1.873, 3.82, 8.832], [-1.866, 7.744, 8.948], [-5.769, 7.659, 8.973], [-0.132, 3.851, 10.116], [3.761, 3.904, 10.225], [-3.688, 3.924, 10.253], [-3.776, 7.558, 10.335], [0.17, 5.772, 11.441], [-0.357, 1.992, 11.596], [-4.209, 9.544, 11.616], [-3.305, 5.706, 11.808], [1.6, 2.899, 12.758], [-6.13, 6.424, 12.93], [-1.338, 6.081, 13.066], [1.692, 5.42, 13.135], [-5.129, 8.594, 13.882], [-4.125, 5.403, 13.984], [-0.766, 3.875, 14.141], [-0.008, 0.826, 14.505], [-2.753, 7.593, 14.764], [0.297, 6.896, 15.114], [1.693, 3.248, 15.364], [-2.98, 10.104, 15.593], [-2.041, 5.354, 16.116], [-1.282, 2.322, 16.284], [-5.179, 8.686, 16.532], [-4.612, 5.528, 16.754], [0.267, 4.437, 17.2], [3.4, 3.884, 17.515], [-2.852, 7.856, 17.7], [0.102, 7.041, 17.835], [1.032, 2.24, 18.458], [-5.851, 7.008, 18.581], [-2.139, 5.537, 18.776], [-1.565, 2.43, 19.099], [-4.312, 9.116, 19.522], [-1.205, 8.55, 19.762], [0.177, 4.711, 19.979], [3.217, 3.956, 20.215]]}, "structure_relaxed_in_r2scan": {"lattice_angstrom": [[3.854, 3.854, 0.0], [-7.707, 7.707, 0.0], [-0.157, -3.457, 35.021]], "species": ["Rh", "Rh", "Sn", "Sn", "Sn", "Sn", "Rh", "P", "Rh", "Rh", "Sn", "Rh", "P", "P", "P", "P", "Ga", "Ga", "Ga", "Ga", "P", "P", "P", "P", "Ga", "Ga", "Ga", "Ga", "P", "P", "P", "P", "Ga", "Ga", "Ga", "Ga", "P", "P", "P", "P", "Ga", "Ga", "Ga", "Ga", "P", "P", "P", "P", "Ga", "Ga", "Ga", "Ga", "P", "P", "P", "P", "Ga", "Ga", "Ga", "Ga", "P", "P", "P", "P", "Ga", "Ga", "Ga", "Ga", "P", "P", "P", "P", "Ga", "Ga", "Ga", "Ga", "P", "P", "P", "P", "Ga", "Sn", "Rh", "Rh", "Rh", "Rh", "Sn", "Sn", "Sn", "Sn", "Rh", "Rh", "Rh", "Rh", "Sn", "Sn", "Sn", "Sn", "Rh", "Rh", "Rh", "Rh", "Sn", "Sn", "Sn", "Sn", "Rh", "Rh"], "cartesian_positions_angstrom": [[-3.423, 10.384, -14.318], [-2.731, 7.334, -14.068], [1.122, 5.929, -13.861], [1.77, 2.848, -13.506], [-4.957, 5.728, -13.306], [-1.929, 4.904, -12.88], [-0.425, 1.182, -12.718], [-6.733, 7.255, -12.024], [-0.322, 7.485, -11.822], [0.294, 4.386, -11.798], [-3.04, 7.542, -11.483], [-5.957, 9.243, -11.145], [-0.304, 2.427, -10.736], [-3.744, 9.756, -10.492], [-3.846, 5.409, -10.25], [-0.035, 5.896, -10.165], [-1.892, 2.044, -8.96], [-5.769, 5.791, -8.89], [-1.941, 5.663, -8.82], [1.772, 1.938, -8.794], [1.956, 3.919, -7.568], [-1.974, 7.687, -7.539], [-5.775, 7.697, -7.483], [-1.893, 3.819, -7.414], [3.847, 3.849, -6.132], [0.048, 3.864, -6.122], [-3.883, 3.846, -6.146], [-3.846, 7.708, -6.12], [0.0, 1.927, -4.769], [0.0, 5.781, -4.769], [-3.854, 5.781, -4.769], [-3.854, 9.634, -4.769], [-1.927, 9.634, -3.406], [1.927, 1.927, -3.406], [-1.927, 1.927, -3.406], [-1.927, 5.781, -3.406], [-5.781, 7.708, -2.044], [1.927, 3.854, -2.044], [-1.927, 3.854, -2.044], [-1.927, 7.708, -2.044], [-3.854, 3.854, -0.681], [-3.854, 7.708, -0.681], [3.854, 3.854, -0.681], [0.0, 3.854, -0.681], [-3.854, 5.781, 0.681], [-3.854, 9.634, 0.681], [0.0, 1.927, 0.681], [0.0, 5.781, 0.681], [-1.927, 1.927, 2.044], [-1.927, 5.781, 2.044], [-5.781, 5.781, 2.044], [-5.781, 9.634, 2.044], [-1.927, 3.854, 3.406], [-1.927, 7.708, 3.406], [-5.781, 7.708, 3.406], [1.927, 3.854, 3.406], [3.854, 3.854, 4.769], [0.0, 3.854, 4.769], [0.0, 7.708, 4.769], [-3.854, 7.708, 4.769], [0.021, 1.908, 6.137], [-0.005, 5.786, 6.1], [-3.873, 5.801, 6.137], [-3.85, 9.624, 6.147], [1.916, 5.747, 7.449], [-1.92, 5.86, 7.462], [-5.764, 9.577, 7.535], [-1.938, 9.632, 7.54], [-1.951, 3.886, 8.684], [1.879, 3.824, 8.836], [-1.867, 7.733, 8.937], [-5.769, 7.658, 8.975], [-0.134, 3.861, 10.105], [3.762, 3.899, 10.248], [-3.692, 3.923, 10.235], [-3.773, 7.56, 10.343], [0.166, 5.777, 11.416], [-0.359, 2.006, 11.588], [-4.166, 9.54, 11.632], [-3.285, 5.692, 11.786], [1.597, 2.926, 12.748], [-6.082, 6.411, 12.982], [-1.334, 6.07, 13.069], [1.69, 5.439, 13.114], [-5.097, 8.654, 13.85], [-4.05, 5.403, 13.987], [-0.759, 3.871, 14.148], [-0.001, 0.831, 14.498], [-2.734, 7.608, 14.758], [0.295, 6.897, 15.125], [1.689, 3.262, 15.358], [-3.022, 10.114, 15.63], [-2.05, 5.357, 16.102], [-1.298, 2.315, 16.302], [-5.195, 8.684, 16.501], [-4.621, 5.524, 16.75], [0.255, 4.432, 17.202], [3.379, 3.88, 17.534], [-2.858, 7.846, 17.677], [0.072, 7.022, 17.852], [1.016, 2.23, 18.448], [-5.841, 7.025, 18.549], [-2.165, 5.542, 18.766], [-1.575, 2.438, 19.113], [-4.314, 9.12, 19.5], [-1.243, 8.542, 19.779], [0.152, 4.706, 19.989], [3.202, 3.953, 20.224]]}}, {"contact_face": "(201)", "contact_strains_percent": [5.7, -5.4], "area_angstrom2": 59.4, "formula": "Ga32P36Rh27Sn24", "electron_barrier_eV": 1.72, "hole_barrier_eV": 0.51, "interface_energy_J_per_m2": 0.97, "k_mesh": [6, 4, 1], "largest_force_eV_per_angstrom": 0.049, "relaxation_settled": true, "thickest_mixed_layer_angstrom": 0.6, "contact_atoms": 51, "contact_atoms_over_3.6_angstrom_from_the_semiconductors": 32, "structure_from_the_learned_potential": {"lattice_angstrom": [[3.854, 3.854, 0.0], [-7.707, 7.707, 0.0], [3.668, -3.51, 38.088]], "species": ["Sn", "Rh", "Rh", "Sn", "Sn", "Rh", "Sn", "Rh", "Sn", "Rh", "Rh", "Rh", "Sn", "Sn", "Rh", "Sn", "P", "Rh", "P", "P", "P", "Rh", "Ga", "Ga", "Ga", "Ga", "P", "P", "P", "P", "Ga", "Ga", "Ga", "Ga", "P", "P", "P", "P", "Ga", "Ga", "Ga", "Ga", "P", "P", "P", "P", "Ga", "Ga", "Ga", "Ga", "P", "P", "P", "P", "Ga", "Ga", "Ga", "Ga", "P", "P", "P", "P", "Ga", "Ga", "Ga", "Ga", "P", "P", "P", "P", "Ga", "Ga", "Ga", "Ga", "P", "P", "P", "P", "Ga", "Ga", "Ga", "Ga", "P", "P", "P", "Rh", "P", "Sn", "Sn", "Rh", "Sn", "Rh", "Rh", "Sn", "Rh", "Rh", "Rh", "Sn", "Sn", "Sn", "Rh", "Rh", "Sn", "Sn", "Rh", "Rh", "Sn", "Sn", "Rh", "Rh", "Sn", "Sn", "Rh", "Rh", "Sn", "Sn", "Rh", "Rh", "Sn"], "cartesian_positions_angstrom": [[0.435, 3.306, -15.307], [-4.049, 6.401, -15.335], [-1.322, 5.201, -15.097], [-5.887, 8.267, -14.808], [-2.745, 9.015, -14.901], [-1.887, 2.03, -14.776], [0.038, 7.638, -14.739], [-4.748, 10.724, -14.672], [-2.707, 6.604, -12.981], [0.535, 1.648, -12.708], [-1.153, 8.825, -12.736], [-4.143, 8.866, -12.422], [-1.378, 3.69, -12.635], [2.066, 4.189, -12.574], [-0.075, 6.102, -12.539], [-6.343, 7.027, -11.732], [-3.584, 4.196, -11.116], [-4.005, 6.466, -10.562], [0.142, 1.661, -10.309], [-3.838, 8.782, -10.122], [-0.139, 6.086, -10.165], [0.354, 3.889, -10.749], [-1.882, 1.91, -8.966], [-5.706, 5.736, -8.876], [-5.702, 9.527, -8.852], [-2.206, 5.954, -8.905], [1.942, 3.829, -7.563], [-1.92, 3.898, -7.604], [-5.826, 7.646, -7.441], [-1.897, 7.735, -7.407], [3.823, 3.851, -6.116], [-0.006, 3.862, -6.187], [-3.796, 3.846, -6.138], [-3.867, 7.712, -6.121], [0.0, 1.927, -4.769], [0.0, 5.781, -4.769], [-3.854, 5.781, -4.769], [-3.854, 9.634, -4.769], [-1.927, 9.634, -3.406], [1.927, 1.927, -3.406], [-1.927, 1.927, -3.406], [-1.927, 5.781, -3.406], [-5.781, 7.708, -2.044], [1.927, 3.854, -2.044], [-1.927, 3.854, -2.044], [-1.927, 7.708, -2.044], [-3.854, 3.854, -0.681], [-3.854, 7.708, -0.681], [3.854, 3.854, -0.681], [0.0, 3.854, -0.681], [-3.854, 5.781, 0.681], [-3.854, 9.634, 0.681], [0.0, 1.927, 0.681], [0.0, 5.781, 0.681], [-1.927, 1.927, 2.044], [-1.927, 5.781, 2.044], [-5.781, 5.781, 2.044], [-5.781, 9.634, 2.044], [-1.927, 3.854, 3.406], [-1.927, 7.708, 3.406], [-5.781, 7.708, 3.406], [1.927, 3.854, 3.406], [3.854, 3.854, 4.769], [0.0, 3.854, 4.769], [0.0, 7.708, 4.769], [-3.854, 7.708, 4.769], [-0.006, 1.912, 6.112], [0.002, 5.788, 6.129], [-3.87, 5.795, 6.128], [-3.84, 9.624, 6.134], [-5.789, 9.613, 7.471], [1.938, 5.752, 7.502], [-1.939, 5.836, 7.485], [-5.774, 5.782, 7.542], [-1.91, 3.886, 8.771], [1.896, 3.788, 8.845], [-1.905, 7.726, 8.928], [-5.829, 7.728, 8.896], [-3.905, 7.764, 10.256], [0.124, 7.513, 10.246], [-0.051, 3.925, 10.226], [3.795, 3.853, 10.279], [-3.593, 5.742, 11.478], [-0.846, 1.908, 11.494], [-3.853, 9.655, 11.702], [0.662, 5.686, 11.869], [-1.615, 6.156, 12.258], [1.029, 3.352, 13.101], [-2.28, 8.45, 13.529], [-3.803, 5.844, 13.766], [-5.664, 7.769, 13.82], [-1.016, 1.733, 13.849], [-0.97, 4.829, 13.98], [-3.176, 3.276, 14.235], [-4.443, 10.135, 14.0], [1.104, 1.222, 15.945], [-3.783, 7.94, 15.946], [-2.052, 6.054, 15.96], [-0.653, 3.228, 16.159], [2.484, 3.898, 16.107], [-4.409, 4.676, 16.434], [0.589, 5.748, 16.56], [-6.36, 6.353, 16.543], [-5.1, 9.043, 18.102], [-1.928, 4.348, 18.189], [0.904, 3.28, 18.358], [-3.784, 6.313, 18.481], [-0.564, 6.996, 18.617], [0.211, 0.063, 18.663], [-2.564, 8.801, 18.868], [-1.715, 1.78, 18.883], [-0.509, 4.421, 20.46], [-5.034, 7.441, 20.488], [-2.218, 6.349, 20.664], [0.882, 1.723, 20.716], [-3.678, 10.066, 20.878], [-2.862, 3.184, 20.993], [2.059, 4.2, 21.154], [-4.791, 4.885, 21.231]]}, "structure_relaxed_in_r2scan": {"lattice_angstrom": [[3.854, 3.854, 0.0], [-7.707, 7.707, 0.0], [3.704, -3.529, 38.11]], "species": ["Sn", "Rh", "Rh", "Sn", "Sn", "Rh", "Sn", "Rh", "Sn", "Rh", "Rh", "Rh", "Sn", "Sn", "Rh", "Sn", "P", "Rh", "P", "P", "P", "Rh", "Ga", "Ga", "Ga", "Ga", "P", "P", "P", "P", "Ga", "Ga", "Ga", "Ga", "P", "P", "P", "P", "Ga", "Ga", "Ga", "Ga", "P", "P", "P", "P", "Ga", "Ga", "Ga", "Ga", "P", "P", "P", "P", "Ga", "Ga", "Ga", "Ga", "P", "P", "P", "P", "Ga", "Ga", "Ga", "Ga", "P", "P", "P", "P", "Ga", "Ga", "Ga", "Ga", "P", "P", "P", "P", "Ga", "Ga", "Ga", "Ga", "P", "P", "P", "Rh", "P", "Sn", "Sn", "Rh", "Sn", "Rh", "Rh", "Sn", "Rh", "Rh", "Rh", "Sn", "Sn", "Sn", "Rh", "Rh", "Sn", "Sn", "Rh", "Rh", "Sn", "Sn", "Rh", "Rh", "Sn", "Sn", "Rh", "Rh", "Sn", "Sn", "Rh", "Rh", "Sn"], "cartesian_positions_angstrom": [[0.417, 3.365, -15.354], [-4.106, 6.459, -15.364], [-1.374, 5.237, -15.157], [-5.926, 8.358, -14.827], [-2.782, 9.062, -14.936], [-1.92, 2.099, -14.835], [-0.032, 7.665, -14.782], [-4.745, 10.813, -14.685], [-2.766, 6.621, -13.061], [0.482, 1.711, -12.668], [-1.213, 8.859, -12.749], [-4.179, 8.838, -12.431], [-1.436, 3.739, -12.719], [2.024, 4.295, -12.636], [-0.164, 6.144, -12.58], [-6.365, 7.055, -11.799], [-3.592, 4.211, -11.138], [-3.966, 6.471, -10.576], [0.143, 1.759, -10.275], [-3.826, 8.775, -10.121], [-0.142, 6.112, -10.172], [0.296, 3.95, -10.859], [-1.882, 1.88, -8.945], [-5.686, 5.739, -8.892], [-5.69, 9.504, -8.833], [-2.207, 5.925, -8.874], [1.95, 3.807, -7.544], [-1.914, 3.878, -7.591], [-5.805, 7.631, -7.431], [-1.885, 7.737, -7.416], [3.83, 3.847, -6.109], [-0.002, 3.859, -6.174], [-3.793, 3.842, -6.128], [-3.852, 7.711, -6.112], [0.0, 1.927, -4.769], [0.0, 5.781, -4.769], [-3.854, 5.781, -4.769], [-3.854, 9.634, -4.769], [-1.927, 9.634, -3.406], [1.927, 1.927, -3.406], [-1.927, 1.927, -3.406], [-1.927, 5.781, -3.406], [-5.781, 7.708, -2.044], [1.927, 3.854, -2.044], [-1.927, 3.854, -2.044], [-1.927, 7.708, -2.044], [-3.854, 3.854, -0.681], [-3.854, 7.708, -0.681], [3.854, 3.854, -0.681], [0.0, 3.854, -0.681], [-3.854, 5.781, 0.681], [-3.854, 9.634, 0.681], [0.0, 1.927, 0.681], [0.0, 5.781, 0.681], [-1.927, 1.927, 2.044], [-1.927, 5.781, 2.044], [-5.781, 5.781, 2.044], [-5.781, 9.634, 2.044], [-1.927, 3.854, 3.406], [-1.927, 7.708, 3.406], [-5.781, 7.708, 3.406], [1.927, 3.854, 3.406], [3.854, 3.854, 4.769], [0.0, 3.854, 4.769], [0.0, 7.708, 4.769], [-3.854, 7.708, 4.769], [-0.006, 1.91, 6.119], [0.002, 5.789, 6.132], [-3.875, 5.794, 6.131], [-3.854, 9.62, 6.149], [-5.804, 9.584, 7.488], [1.938, 5.753, 7.497], [-1.944, 5.828, 7.473], [-5.781, 5.776, 7.531], [-1.894, 3.889, 8.77], [1.885, 3.785, 8.836], [-1.893, 7.719, 8.915], [-5.852, 7.691, 8.935], [-3.882, 7.696, 10.233], [0.131, 7.469, 10.217], [-0.037, 3.922, 10.24], [3.739, 3.8, 10.306], [-3.543, 5.7, 11.474], [-0.841, 1.919, 11.465], [-4.134, 9.555, 11.766], [0.705, 5.682, 11.879], [-1.572, 6.154, 12.228], [1.147, 3.386, 13.249], [-2.29, 8.435, 13.504], [-3.843, 5.848, 13.763], [-5.56, 7.89, 13.711], [-0.953, 1.773, 13.8], [-0.954, 4.8, 13.963], [-3.174, 3.272, 14.274], [-4.168, 10.35, 14.14], [1.154, 1.305, 15.837], [-3.785, 7.934, 15.913], [-2.072, 6.039, 15.929], [-0.657, 3.251, 16.177], [2.525, 3.972, 16.175], [-4.427, 4.687, 16.434], [0.574, 5.752, 16.567], [-6.35, 6.397, 16.468], [-5.119, 9.063, 18.052], [-1.942, 4.384, 18.198], [0.88, 3.295, 18.371], [-3.787, 6.341, 18.473], [-0.587, 7.017, 18.608], [0.21, 0.09, 18.594], [-2.579, 8.823, 18.803], [-1.72, 1.809, 18.894], [-0.52, 4.464, 20.462], [-5.043, 7.473, 20.479], [-2.241, 6.378, 20.677], [0.862, 1.736, 20.7], [-3.684, 10.097, 20.808], [-2.87, 3.208, 20.993], [2.06, 4.211, 21.145], [-4.796, 4.909, 21.204]]}}, {"contact_face": "(201)", "contact_strains_percent": [5.7, -5.4], "area_angstrom2": 59.4, "formula": "Ga36P32Rh26Sn24", "electron_barrier_eV": 1.2, "hole_barrier_eV": 1.04, "interface_energy_J_per_m2": 0.97, "k_mesh": [6, 4, 1], "largest_force_eV_per_angstrom": 0.054, "relaxation_settled": true, "thickest_mixed_layer_angstrom": 0.0, "contact_atoms": 50, "contact_atoms_over_3.6_angstrom_from_the_semiconductors": 32, "structure_from_the_learned_potential": {"lattice_angstrom": [[-3.854, 3.854, 0.0], [-7.707, -7.707, 0.0], [1.104, 1.103, 37.854]], "species": ["Sn", "Rh", "Sn", "Rh", "Sn", "Rh", "Sn", "Rh", "Rh", "Sn", "Rh", "Rh", "Sn", "Sn", "Rh", "Sn", "Rh", "Ga", "Ga", "Ga", "Ga", "P", "P", "P", "P", "Ga", "Ga", "Ga", "Ga", "P", "P", "P", "P", "Ga", "Ga", "Ga", "Ga", "P", "P", "P", "P", "Ga", "Ga", "Ga", "Ga", "P", "P", "P", "P", "Ga", "Ga", "Ga", "Ga", "P", "P", "P", "P", "Ga", "Ga", "Ga", "Ga", "P", "P", "P", "P", "Ga", "Ga", "Ga", "Ga", "P", "P", "P", "P", "Ga", "Ga", "Ga", "Ga", "P", "P", "P", "P", "Ga", "Ga", "Ga", "Ga", "Rh", "Sn", "Rh", "Sn", "Sn", "Rh", "Rh", "Sn", "Rh", "Rh", "Sn", "Rh", "Sn", "Rh", "Sn", "Rh", "Sn", "Sn", "Rh", "Rh", "Sn", "Sn", "Rh", "Rh", "Sn", "Sn", "Rh", "Rh", "Sn", "Sn", "Rh", "Rh", "Sn"], "cartesian_positions_angstrom": [[-2.68, 0.456, -16.51], [-5.835, -3.968, -16.486], [-7.68, -5.895, -16.177], [-4.649, -1.228, -16.253], [-8.375, -2.683, -16.084], [-5.28, 1.95, -16.024], [-7.072, 0.07, -15.832], [-10.18, -4.649, -15.851], [-1.07, 0.515, -14.082], [-5.9, -2.603, -14.018], [-7.803, -4.351, -13.957], [-8.417, -1.042, -13.856], [-3.684, 1.862, -13.864], [-3.026, -1.324, -13.822], [-5.587, -0.003, -13.547], [-10.061, -2.973, -13.342], [-9.774, -5.39, -11.918], [-7.432, -0.105, -11.786], [-0.568, 0.105, -11.599], [-7.725, -3.888, -11.548], [-4.465, -0.031, -11.406], [-3.859, 1.981, -10.3], [-3.858, -2.022, -10.292], [-7.639, -1.937, -10.241], [-7.721, -5.795, -10.147], [-9.566, -1.924, -8.856], [-5.745, -1.987, -8.85], [-1.98, -1.903, -8.866], [-9.657, -5.726, -8.82], [-5.762, -0.009, -7.528], [-1.948, 0.011, -7.506], [-5.767, -3.873, -7.471], [-9.643, -3.827, -7.472], [-7.704, -3.858, -6.121], [-3.831, -3.855, -6.129], [-3.862, 0.001, -6.127], [-11.577, -3.846, -6.127], [-7.708, -1.927, -4.769], [-3.854, -1.927, -4.769], [-3.854, 1.927, -4.769], [-7.708, -5.781, -4.769], [-5.781, -5.781, -3.406], [-5.781, -1.927, -3.406], [-1.927, -1.927, -3.406], [-9.634, -5.781, -3.406], [-5.781, -3.854, -2.044], [-5.781, 0.0, -2.044], [-1.927, 0.0, -2.044], [-9.634, -3.854, -2.044], [-7.708, -3.854, -0.681], [-7.708, 0.0, -0.681], [-3.854, 0.0, -0.681], [0.0, 0.0, -0.681], [-7.708, -1.927, 0.681], [-3.854, -1.927, 0.681], [-3.854, 1.927, 0.681], [-7.708, -5.781, 0.681], [-5.781, -5.781, 2.044], [-5.781, -1.927, 2.044], [-5.781, 1.927, 2.044], [-9.634, -5.781, 2.044], [-5.781, -3.854, 3.406], [-5.781, 0.0, 3.406], [-1.927, 0.0, 3.406], [-9.634, -3.854, 3.406], [-7.708, -3.854, 4.769], [-3.854, -3.854, 4.769], [-3.854, 0.0, 4.769], [0.0, 0.0, 4.769], [-7.689, -1.936, 6.117], [-3.882, -1.923, 6.118], [-3.87, 1.94, 6.141], [-7.7, -5.794, 6.162], [-1.98, -1.906, 7.463], [-9.66, -5.728, 7.501], [-9.578, -1.961, 7.49], [-5.785, -1.994, 7.504], [-5.77, 0.012, 8.793], [-5.777, -3.923, 8.886], [-9.541, -3.851, 8.93], [-1.976, 0.006, 8.94], [-7.675, -7.086, 10.044], [-7.679, 0.022, 10.194], [-3.958, 0.554, 10.242], [-7.611, -4.127, 10.432], [-2.319, -1.788, 10.561], [-4.734, -1.501, 11.993], [-7.707, -5.975, 12.188], [-10.235, -4.682, 12.466], [-1.857, -0.173, 12.506], [-6.664, -3.15, 12.502], [-7.21, 0.092, 12.599], [-8.957, -1.814, 12.666], [-4.366, 1.072, 12.726], [-3.06, -1.38, 14.489], [-7.777, -4.494, 14.477], [-1.951, 1.422, 14.667], [-5.02, -3.19, 14.73], [-10.332, -3.061, 14.895], [-5.665, -0.025, 14.821], [-7.586, -1.876, 15.128], [-4.31, 2.677, 15.155], [-3.107, 0.062, 16.73], [-6.154, -4.453, 16.751], [-5.058, -1.638, 16.948], [-8.105, -6.283, 17.027], [-8.813, -3.087, 17.146], [-5.716, 1.535, 17.261], [-2.904, 2.632, 17.446], [-7.437, -0.39, 17.474], [-6.218, -3.022, 19.026], [-1.533, 0.16, 19.049], [-8.142, -4.743, 19.236], [-3.515, -1.645, 19.352], [-4.177, 1.506, 19.47], [-8.82, -1.549, 19.55], [-6.0, -0.453, 19.746], [-10.523, -3.498, 19.768]]}, "structure_relaxed_in_r2scan": {"lattice_angstrom": [[-3.854, 3.854, 0.0], [-7.707, -7.707, 0.0], [1.115, 1.133, 37.881]], "species": ["Sn", "Rh", "Sn", "Rh", "Sn", "Rh", "Sn", "Rh", "Rh", "Sn", "Rh", "Rh", "Sn", "Sn", "Rh", "Sn", "Rh", "Ga", "Ga", "Ga", "Ga", "P", "P", "P", "P", "Ga", "Ga", "Ga", "Ga", "P", "P", "P", "P", "Ga", "Ga", "Ga", "Ga", "P", "P", "P", "P", "Ga", "Ga", "Ga", "Ga", "P", "P", "P", "P", "Ga", "Ga", "Ga", "Ga", "P", "P", "P", "P", "Ga", "Ga", "Ga", "Ga", "P", "P", "P", "P", "Ga", "Ga", "Ga", "Ga", "P", "P", "P", "P", "Ga", "Ga", "Ga", "Ga", "P", "P", "P", "P", "Ga", "Ga", "Ga", "Ga", "Rh", "Sn", "Rh", "Sn", "Sn", "Rh", "Rh", "Sn", "Rh", "Rh", "Sn", "Rh", "Sn", "Rh", "Sn", "Rh", "Sn", "Sn", "Rh", "Rh", "Sn", "Sn", "Rh", "Rh", "Sn", "Sn", "Rh", "Rh", "Sn", "Sn", "Rh", "Rh", "Sn"], "cartesian_positions_angstrom": [[-2.691, 0.449, -16.545], [-5.83, -3.989, -16.473], [-7.69, -5.911, -16.179], [-4.658, -1.233, -16.277], [-8.374, -2.698, -16.116], [-5.287, 1.931, -16.047], [-7.062, 0.042, -15.846], [-10.169, -4.656, -15.847], [-1.106, 0.508, -14.063], [-5.887, -2.606, -14.048], [-7.803, -4.344, -13.935], [-8.427, -1.039, -13.851], [-3.704, 1.844, -13.885], [-3.032, -1.342, -13.876], [-5.589, -0.021, -13.529], [-10.07, -2.993, -13.394], [-9.772, -5.429, -11.947], [-7.426, -0.082, -11.792], [-0.553, 0.097, -11.6], [-7.788, -3.861, -11.542], [-4.457, -0.008, -11.395], [-3.864, 1.992, -10.276], [-3.848, -2.008, -10.275], [-7.65, -1.917, -10.237], [-7.72, -5.787, -10.154], [-9.574, -1.919, -8.863], [-5.746, -1.979, -8.853], [-1.976, -1.892, -8.857], [-9.654, -5.726, -8.823], [-5.764, -0.004, -7.525], [-1.947, 0.021, -7.493], [-5.766, -3.87, -7.473], [-9.638, -3.821, -7.473], [-7.701, -3.857, -6.126], [-3.829, -3.856, -6.136], [-3.866, 0.001, -6.13], [-11.574, -3.847, -6.132], [-7.708, -1.927, -4.769], [-3.854, -1.927, -4.769], [-3.854, 1.927, -4.769], [-7.708, -5.781, -4.769], [-5.781, -5.781, -3.406], [-5.781, -1.927, -3.406], [-1.927, -1.927, -3.406], [-9.634, -5.781, -3.406], [-5.781, -3.854, -2.044], [-5.781, 0.0, -2.044], [-1.927, 0.0, -2.044], [-9.634, -3.854, -2.044], [-7.708, -3.854, -0.681], [-7.708, 0.0, -0.681], [-3.854, 0.0, -0.681], [0.0, 0.0, -0.681], [-7.708, -1.927, 0.681], [-3.854, -1.927, 0.681], [-3.854, 1.927, 0.681], [-7.708, -5.781, 0.681], [-5.781, -5.781, 2.044], [-5.781, -1.927, 2.044], [-5.781, 1.927, 2.044], [-9.634, -5.781, 2.044], [-5.781, -3.854, 3.406], [-5.781, 0.0, 3.406], [-1.927, 0.0, 3.406], [-9.634, -3.854, 3.406], [-7.708, -3.854, 4.769], [-3.854, -3.854, 4.769], [-3.854, 0.0, 4.769], [0.0, 0.0, 4.769], [-7.693, -1.932, 6.117], [-3.887, -1.924, 6.119], [-3.874, 1.937, 6.13], [-7.706, -5.792, 6.15], [-1.978, -1.909, 7.464], [-9.666, -5.732, 7.492], [-9.592, -1.959, 7.487], [-5.791, -1.986, 7.507], [-5.776, 0.013, 8.795], [-5.796, -3.912, 8.876], [-9.556, -3.857, 8.91], [-1.992, 0.01, 8.913], [-7.701, -7.103, 10.032], [-7.706, 0.081, 10.181], [-3.951, 0.55, 10.24], [-7.632, -4.134, 10.43], [-2.285, -1.791, 10.585], [-4.72, -1.493, 12.033], [-7.694, -5.973, 12.167], [-10.227, -4.677, 12.512], [-1.849, -0.151, 12.523], [-6.675, -3.135, 12.49], [-7.224, 0.094, 12.574], [-8.963, -1.822, 12.686], [-4.367, 1.104, 12.701], [-3.063, -1.394, 14.483], [-7.759, -4.5, 14.482], [-1.941, 1.432, 14.684], [-5.019, -3.19, 14.753], [-10.34, -3.052, 14.912], [-5.661, -0.02, 14.815], [-7.583, -1.88, 15.111], [-4.314, 2.689, 15.18], [-3.109, 0.057, 16.735], [-6.138, -4.472, 16.764], [-5.056, -1.641, 16.952], [-8.098, -6.283, 17.061], [-8.799, -3.087, 17.147], [-5.696, 1.535, 17.266], [-2.88, 2.638, 17.446], [-7.425, -0.379, 17.486], [-6.215, -3.02, 19.03], [-1.525, 0.142, 19.07], [-8.129, -4.75, 19.249], [-3.508, -1.646, 19.368], [-4.165, 1.506, 19.455], [-8.808, -1.534, 19.565], [-5.976, -0.453, 19.752], [-10.505, -3.481, 19.78]]}}, {"contact_face": "(100)", "contact_strains_percent": [5.7, 5.7], "area_angstrom2": 59.4, "formula": "Ga32P36Rh28Sn28", "electron_barrier_eV": 1.41, "hole_barrier_eV": 0.83, "interface_energy_J_per_m2": 0.85, "k_mesh": [4, 4, 1], "largest_force_eV_per_angstrom": 0.107, "relaxation_settled": true, "thickest_mixed_layer_angstrom": 0.0, "contact_atoms": 56, "contact_atoms_over_3.6_angstrom_from_the_semiconductors": 40, "structure_from_the_learned_potential": {"lattice_angstrom": [[7.707, 0.0, 0.0], [0.0, 7.707, 0.0], [3.303, -3.325, 40.464]], "species": ["Sn", "Sn", "Rh", "Rh", "Sn", "Sn", "Rh", "Rh", "Rh", "Rh", "Sn", "Sn", "P", "P", "P", "P", "Ga", "Ga", "Ga", "Ga", "P", "P", "P", "P", "Ga", "Ga", "Ga", "Ga", "P", "P", "P", "P", "Ga", "Ga", "Ga", "Ga", "P", "P", "P", "P", "Ga", "Ga", "Ga", "Ga", "P", "P", "P", "P", "Ga", "Ga", "Ga", "Ga", "P", "P", "P", "P", "Ga", "Ga", "Ga", "Ga", "P", "P", "P", "P", "Ga", "Ga", "Ga", "Ga", "P", "P", "P", "P", "Ga", "Ga", "Ga", "Ga", "P", "P", "P", "P", "Sn", "Sn", "Rh", "Rh", "Rh", "Sn", "Rh", "Sn", "Rh", "Rh", "Sn", "Sn", "Sn", "Sn", "Rh", "Rh", "Rh", "Rh", "Sn", "Sn", "Sn", "Sn", "Rh", "Rh", "Rh", "Rh", "Sn", "Sn", "Sn", "Sn", "Rh", "Rh", "Rh", "Rh", "Sn", "Sn", "Sn", "Sn", "Rh", "Rh", "Rh", "Rh", "Sn", "Sn"], "cartesian_positions_angstrom": [[4.426, 1.323, -14.208], [0.713, 5.294, -14.052], [1.79, 0.264, -14.055], [5.822, 4.243, -14.119], [5.709, 6.534, -12.694], [2.076, 2.677, -12.663], [6.574, 1.372, -12.68], [3.181, 5.15, -12.615], [3.542, 0.19, -11.716], [7.598, 3.891, -11.722], [0.9, 7.622, -11.54], [5.007, 3.486, -11.671], [3.706, 5.978, -10.396], [7.672, 2.071, -10.296], [0.038, 5.613, -10.226], [3.927, 1.763, -10.114], [5.714, 5.814, -8.985], [1.926, 2.015, -8.864], [1.931, 5.756, -8.825], [5.846, 1.836, -8.77], [5.771, 3.868, -7.555], [1.92, 0.031, -7.527], [5.797, 7.63, -7.462], [1.936, 3.871, -7.448], [3.883, 3.854, -6.128], [3.842, 0.002, -6.137], [-0.027, 3.867, -6.14], [0.024, -0.011, -6.122], [3.854, 5.781, -4.769], [3.854, 1.927, -4.769], [0.0, 5.781, -4.769], [0.0, 1.927, -4.769], [5.781, 1.927, -3.406], [5.781, 5.781, -3.406], [1.927, 1.927, -3.406], [1.927, 5.781, -3.406], [5.781, 3.854, -2.044], [5.781, 0.0, -2.044], [1.927, 3.854, -2.044], [1.927, 0.0, -2.044], [0.0, 0.0, -0.681], [0.0, 3.854, -0.681], [3.854, 0.0, -0.681], [3.854, 3.854, -0.681], [0.0, 1.927, 0.681], [0.0, 5.781, 0.681], [3.854, 1.927, 0.681], [3.854, 5.781, 0.681], [1.927, 5.781, 2.044], [1.927, 1.927, 2.044], [5.781, 5.781, 2.044], [5.781, 1.927, 2.044], [1.927, 0.0, 3.406], [1.927, 3.854, 3.406], [5.781, 0.0, 3.406], [5.781, 3.854, 3.406], [3.854, 3.854, 4.769], [3.854, 0.0, 4.769], [7.708, 3.854, 4.769], [7.708, 0.0, 4.769], [3.846, 5.783, 6.116], [3.855, 1.926, 6.128], [7.711, 5.772, 6.143], [7.703, 1.931, 6.133], [5.76, 5.803, 7.479], [1.927, 1.951, 7.49], [5.779, 1.913, 7.504], [1.945, 5.749, 7.51], [1.946, 0.006, 8.814], [5.7, 3.87, 8.823], [5.809, 7.698, 8.886], [1.943, 3.837, 8.919], [7.612, 3.919, 10.132], [3.83, -0.004, 10.195], [0.084, 7.709, 10.224], [3.888, 3.782, 10.354], [7.551, 2.001, 11.478], [3.683, 5.809, 11.599], [0.14, 5.746, 11.651], [4.064, 1.769, 11.765], [5.693, 6.66, 12.908], [1.59, 3.077, 13.017], [5.99, 1.593, 13.09], [1.949, 5.677, 13.087], [3.234, 1.23, 13.977], [0.738, 0.161, 14.015], [7.166, 4.63, 14.046], [4.633, 3.751, 14.067], [6.006, 7.56, 15.426], [2.341, 3.873, 15.468], [3.36, 6.466, 15.407], [7.115, 2.49, 15.578], [3.969, 1.828, 16.462], [0.127, 5.706, 16.35], [1.414, 0.984, 16.532], [5.256, 4.757, 16.536], [6.196, 1.892, 17.932], [2.366, 5.876, 17.825], [1.483, 3.25, 17.991], [5.269, 7.0, 18.012], [0.728, 0.058, 18.886], [4.617, 3.884, 18.915], [7.219, 4.8, 18.977], [3.339, 0.942, 19.001], [6.212, 7.668, 20.371], [2.381, 3.829, 20.372], [7.111, 2.568, 20.456], [3.229, 6.41, 20.45], [3.961, 1.834, 21.382], [0.104, 5.714, 21.362], [1.376, 0.977, 21.451], [5.207, 4.818, 21.453], [6.196, 1.947, 22.828], [2.338, 5.809, 22.844], [1.436, 3.21, 22.916], [5.296, 7.044, 22.935], [0.783, 0.074, 23.827], [4.552, 3.884, 23.82], [7.149, 4.79, 23.896], [3.415, 0.978, 23.998], [6.231, 7.718, 25.287], [2.307, 3.853, 25.294], [7.095, 2.561, 25.364], [3.222, 6.44, 25.467]]}, "structure_relaxed_in_r2scan": {"lattice_angstrom": [[7.707, 0.0, 0.0], [0.0, 7.707, 0.0], [3.361, -3.347, 40.49]], "species": ["Sn", "Sn", "Rh", "Rh", "Sn", "Sn", "Rh", "Rh", "Rh", "Rh", "Sn", "Sn", "P", "P", "P", "P", "Ga", "Ga", "Ga", "Ga", "P", "P", "P", "P", "Ga", "Ga", "Ga", "Ga", "P", "P", "P", "P", "Ga", "Ga", "Ga", "Ga", "P", "P", "P", "P", "Ga", "Ga", "Ga", "Ga", "P", "P", "P", "P", "Ga", "Ga", "Ga", "Ga", "P", "P", "P", "P", "Ga", "Ga", "Ga", "Ga", "P", "P", "P", "P", "Ga", "Ga", "Ga", "Ga", "P", "P", "P", "P", "Ga", "Ga", "Ga", "Ga", "P", "P", "P", "P", "Sn", "Sn", "Rh", "Rh", "Rh", "Sn", "Rh", "Sn", "Rh", "Rh", "Sn", "Sn", "Sn", "Sn", "Rh", "Rh", "Rh", "Rh", "Sn", "Sn", "Sn", "Sn", "Rh", "Rh", "Rh", "Rh", "Sn", "Sn", "Sn", "Sn", "Rh", "Rh", "Rh", "Rh", "Sn", "Sn", "Sn", "Sn", "Rh", "Rh", "Rh", "Rh", "Sn", "Sn"], "cartesian_positions_angstrom": [[4.425, 1.324, -14.227], [0.691, 5.277, -14.102], [1.802, 0.278, -14.068], [5.797, 4.244, -14.155], [5.734, 6.501, -12.691], [2.056, 2.676, -12.708], [6.605, 1.341, -12.702], [3.174, 5.132, -12.617], [3.592, 0.194, -11.703], [7.595, 3.938, -11.744], [0.958, 7.612, -11.574], [5.029, 3.432, -11.722], [3.687, 5.986, -10.41], [7.653, 2.09, -10.335], [0.032, 5.637, -10.224], [3.939, 1.777, -10.096], [5.694, 5.811, -8.999], [1.912, 2.007, -8.883], [1.926, 5.753, -8.823], [5.859, 1.851, -8.769], [5.774, 3.877, -7.549], [1.915, 0.03, -7.529], [5.796, 7.637, -7.47], [1.932, 3.865, -7.45], [3.882, 3.85, -6.13], [3.841, 0.003, -6.142], [-0.027, 3.867, -6.139], [0.018, -0.013, -6.124], [3.854, 5.781, -4.769], [3.854, 1.927, -4.769], [0.0, 5.781, -4.769], [0.0, 1.927, -4.769], [5.781, 1.927, -3.406], [5.781, 5.781, -3.406], [1.927, 1.927, -3.406], [1.927, 5.781, -3.406], [5.781, 3.854, -2.044], [5.781, 0.0, -2.044], [1.927, 3.854, -2.044], [1.927, 0.0, -2.044], [0.0, 0.0, -0.681], [0.0, 3.854, -0.681], [3.854, 0.0, -0.681], [3.854, 3.854, -0.681], [0.0, 1.927, 0.681], [0.0, 5.781, 0.681], [3.854, 1.927, 0.681], [3.854, 5.781, 0.681], [1.927, 5.781, 2.044], [1.927, 1.927, 2.044], [5.781, 5.781, 2.044], [5.781, 1.927, 2.044], [1.927, 0.0, 3.406], [1.927, 3.854, 3.406], [5.781, 0.0, 3.406], [5.781, 3.854, 3.406], [3.854, 3.854, 4.769], [3.854, 0.0, 4.769], [7.708, 3.854, 4.769], [7.708, 0.0, 4.769], [3.847, 5.784, 6.117], [3.857, 1.924, 6.137], [7.711, 5.772, 6.143], [7.701, 1.931, 6.132], [5.76, 5.795, 7.481], [1.92, 1.954, 7.489], [5.784, 1.914, 7.51], [1.944, 5.751, 7.504], [1.937, 0.004, 8.811], [5.705, 3.87, 8.834], [5.808, 7.691, 8.889], [1.952, 3.845, 8.912], [7.631, 3.933, 10.127], [3.824, -0.001, 10.183], [0.078, 7.69, 10.243], [3.882, 3.765, 10.361], [7.559, 2.011, 11.455], [3.707, 5.812, 11.583], [0.16, 5.724, 11.696], [4.059, 1.758, 11.77], [5.682, 6.743, 12.934], [1.508, 3.108, 13.075], [5.976, 1.668, 13.059], [2.008, 5.673, 13.103], [3.206, 1.255, 13.978], [0.75, 0.139, 14.062], [7.121, 4.682, 14.056], [4.574, 3.813, 14.047], [6.057, 7.587, 15.425], [2.31, 3.884, 15.508], [3.347, 6.484, 15.455], [7.099, 2.504, 15.58], [3.946, 1.87, 16.468], [0.121, 5.715, 16.396], [1.393, 0.979, 16.562], [5.25, 4.769, 16.545], [6.187, 1.868, 17.921], [2.391, 5.835, 17.853], [1.475, 3.232, 18.025], [5.257, 7.011, 18.011], [0.731, 0.014, 18.903], [4.611, 3.876, 18.918], [7.204, 4.794, 18.981], [3.313, 0.94, 19.004], [6.199, 7.669, 20.372], [2.37, 3.841, 20.396], [7.125, 2.546, 20.459], [3.269, 6.41, 20.474], [3.959, 1.856, 21.381], [0.108, 5.719, 21.371], [1.385, 0.958, 21.454], [5.237, 4.795, 21.459], [6.204, 1.911, 22.836], [2.35, 5.784, 22.864], [1.426, 3.197, 22.931], [5.287, 7.034, 22.932], [0.792, 0.054, 23.822], [4.572, 3.863, 23.826], [7.137, 4.78, 23.922], [3.395, 0.973, 23.992], [6.247, 7.689, 25.279], [2.337, 3.83, 25.298], [7.137, 2.536, 25.379], [3.282, 6.413, 25.447]]}}], "notes_on_the_results": {"notes": ["in cells 1, 2 and 4 the two interfaces together are rich in the semiconductor's anions, as the search could choose among a face's endings and add atoms; a real contact with fewer to draw on could have another barrier", "the search could add or remove atoms at the chemical potentials given, as if from a reservoir, and the interface energy includes what that gained; had the two crystals been their only source, with pure elements left over, the same cells would give 1.31 J/m², or less if those elements reacted in turn"]}, "run_times": ["structure search with the learned potential PET-MAD, 6 runs (105 to 124 atoms): 514 to 1,249 s each on 16 vCPUs (AMD EPYC).", "r²SCAN relaxation in our DFT code, 4 runs (108 to 124 atoms): 368 to 827 s each on 16 vCPUs (Intel Xeon).", "r²SCAN single point in our DFT code (108 atoms): 955 s on 16 vCPUs (AMD EPYC).", "r²SCAN single point in our DFT code, 3 runs (118 to 124 atoms): 145 to 527 s each on 16 vCPUs (AMD EPYC)."]}